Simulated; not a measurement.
{"material": "amorphous Zr₅₈Hf₁₅Sc₁₄Ta₁₃ oxide", "nominal_atomic_percent": {"Hf": 5.01, "O": 66.61, "Sc": 4.67, "Ta": 4.34, "Zr": 19.37}, "how_its_cells_were_made": "The learned potential PET-MAD-S 1.6 cooled 6 melts of about 99 atoms (starting temperature 3600 to 4100 K) at 78 to 90 K/ps, with its pressure corrected to DFT's, to 45% of their starting temperature, and then to 300 K in a few ps. VASP, in r²SCAN+rVV10 without spin, then relaxed each glass's atoms and volume at 0 K. Springs kept the hot anions from pairing. So fast a quench leaves more disorder than a real glass has, and the composition may really crystallise or unmix.", "cell": "Number 3 of 6. One cell's values scatter about the glass's.", "atoms_in_the_cell": {"Hf": 5, "O": 64, "Sc": 4, "Ta": 4, "Zr": 19}, "structure": {"method": "A learned potential's quench, last relaxed in r²SCAN+rVV10 by our DFT code.", "cubic_cell_side_angstrom": 10.511, "positions_angstrom": {"Hf": [[0.09, 6.49, 2.2], [10.44, 6.46, 5.75], [2.59, 0.71, 8.7], [7.66, 5.1, 6.84], [0.13, 1.4, 1.1]], "O": [[6.81, 10.5, 5.36], [9.7, 10.1, 0.72], [0.73, 8.29, 2.84], [2.05, 2.34, 7.35], [8.81, 7.16, 1.52], [3.07, 9.21, 1.86], [4.04, 4.31, 1.99], [0.66, 4.49, 6.36], [10.31, 3.92, 9.24], [9.19, 7.4, 4.25], [6.31, 7.06, 2.29], [7.37, 2.19, 4.01], [4.01, 4.55, 4.88], [9.94, 2.22, 5.49], [6.93, 1.35, 1.56], [0.91, 5.73, 4.07], [8.6, 7.01, 6.62], [2.46, 10.48, 4.55], [3.48, 7.58, 8.94], [3.9, 2.13, 9.66], [8.56, 5.64, 8.74], [6.33, 2.58, 6.4], [3.96, 6.99, 1.02], [5.84, 9.5, 1.44], [9.23, 4.9, 2.73], [1.97, 2.26, 1.3], [2.14, 5.13, 9.37], [7.61, 9.37, 9.85], [8.58, 3.27, 7.35], [6.48, 4.23, 8.36], [1.98, 3.17, 4.16], [1.2, 8.16, 5.48], [9.01, 2.35, 0.36], [6.14, 6.72, 9.91], [0.75, 1.16, 9.56], [3.25, 6.13, 6.78], [1.49, 4.99, 1.68], [7.35, 4.36, 0.55], [9.64, 9.96, 5.11], [6.62, 7.65, 4.78], [6.54, 4.42, 2.85], [4.86, 9.53, 3.88], [6.08, 6.56, 7.33], [6.56, 1.88, 9.45], [9.55, 7.93, 9.11], [0.91, 0.45, 2.78], [9.86, 2.44, 2.71], [0.88, 7.12, 0.36], [9.33, 0.85, 7.75], [3.76, 10.08, 9.96], [6.47, 5.2, 5.2], [4.61, 0.94, 7.48], [2.53, 10.15, 7.0], [4.23, 8.44, 6.25], [3.86, 6.95, 3.73], [4.14, 3.98, 7.65], [8.98, 4.93, 5.2], [4.42, 1.22, 1.95], [7.82, 9.62, 3.22], [1.39, 9.25, 9.04], [4.61, 4.56, 10.13], [4.55, 1.62, 4.45], [7.73, 9.18, 7.2], [0.78, 6.81, 7.57]], "Sc": [[5.69, 3.39, 4.56], [0.07, 2.61, 7.64], [2.84, 5.17, 3.29], [4.86, 6.6, 5.52]], "Ta": [[4.57, 8.23, 2.46], [7.98, 8.79, 5.35], [0.76, 9.56, 4.16], [5.34, 2.6, 8.15]], "Zr": [[5.3, 0.72, 0.24], [5.68, 5.45, 1.09], [2.62, 4.07, 6.33], [2.41, 8.12, 7.27], [9.77, 9.92, 9.18], [4.2, 10.37, 5.76], [2.78, 1.49, 3.11], [7.97, 8.93, 1.33], [10.42, 3.7, 4.22], [8.17, 1.5, 6.11], [4.6, 5.89, 8.62], [6.23, 0.47, 3.29], [7.57, 7.63, 8.62], [2.77, 3.96, 0.35], [8.23, 3.58, 9.44], [0.2, 5.98, 9.25], [7.65, 6.07, 3.66], [2.57, 8.33, 0.09], [7.99, 3.03, 2.08]]}}, "density": {"method": "The volume that VASP's r²SCAN+rVV10 gave after the learned potential's quench.", "known_error": "It was 4% from the measured density (root mean square) in 45 oxide glasses and dense films.", "g_per_cm3": 6.51}, "thermal_conductivity": {"method": "Calculated by the harmonic theory of Allen and Feldman, in r²SCAN+rVV10 without spin, by our plane-wave PAW DFT code. That relaxed the cell's atoms again at its volume, to 0.003 eV/Å, and found its force constants by perturbation theory, at 500 eV and Γ. They were interpolated to 4×4×4 wavevectors, with the long-ranged forces of the Born charges. A mode's diffusivity sums its couplings to the others by the heat flux, and we gave that sum's delta function a Gaussian's standard deviation of 1.2 meV, which is four spacings of the lower half of the modes. The modes have Bose–Einstein statistics, and the structure is frozen at every temperature. Anharmonicity, the long free paths of sound waves, any electrons' heat and a film's interfaces are left out.", "known_error": "It usually reads low, and it failed its check on films. For about 55 bulk oxide glasses at room temperature, it gave a median 0.8 of the measured value, and 0.65 to 1.1 for eight in ten. About a quarter of those were measured as diffusivities, which we multiplied by our own heat capacities. For 19 oxide and nitride films the median was 0.8 too, but that range was 0.5 to 1.6, and it predicted the changes between one laboratory's films no better than assuming none. In–Zn and In–Ga–Zn oxides read 0.45 to 0.75, and no oxide of Hf or Zr could be checked. Other temperatures are nearly unchecked, and the cold values can be much lower still, as Si₃N₄'s was at 100 K.", "cautions": ["Some of these results are doubtful; see the notes after them."], "at_300_k_w_per_m_k": 0.997, "along_x_y_and_z_at_300_k_w_per_m_k": [0.964, 0.981, 1.05], "by_temperature_w_per_m_k": {"100 K": 0.452, "150 K": 0.661, "200 K": 0.814, "250 K": 0.922, "300 K": 0.997, "400 K": 1.09, "500 K": 1.14, "600 K": 1.17}, "notes_on_the_results": {"cautions": ["In this cell, the Bragg reflections are near or over our limit for a glass, so there may be some crystalline order."]}}, "dielectric_response": {"method": "Perturbation theory in r²SCAN+rVV10 by our DFT code, on a shifted 2×2×2 mesh, with the ions' part from the harmonic modes at Γ. One soft mode can dominate that part in a cell.", "known_error": "These weren't themselves checked against measurements. In 356 oxide cells both constants were a median 2% above those of a method in VASP, whose static constant erred by about 25% against measured oxides. That one was 1.6 to 1.8 times too high for five of nine films with much La or Zr, and only 0.4 to 0.6 of the four highest measured constants, those of Nb₂O₅, SrTa₂O₆, LaLuO₃ and a bismuth borate.", "electronic_dielectric_constant": 4.73, "static_dielectric_constant": 23.1, "mean_born_charges_e": {"Hf": 5.07, "O": -2.55, "Sc": 3.92, "Ta": 6.04, "Zr": 5.17}}, "run_times": ["r²SCAN+rVV10 relaxation, perturbation theory with a field and Allen–Feldman sums in our DFT code (96 atoms): 503 s on 16 vCPUs (AMD EPYC)."]}